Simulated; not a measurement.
{"formula": "AgCuS", "space_group": "Pnma", "property": "point defect", "of": {"defect": "interstitial S"}, "method": {"name": "r²SCAN supercell at one k-point, searched from several starting structures in PBEsol, corrected for its size, and set against HSE06's band edges", "program": "VASP 6.6.1, with our DFT code for the band edges and the permittivity, and pydefect 0.10.1 for the correction"}, "notes": ["Charges from 0 to −2 were calculated, in a supercell of 48 atoms whose images lie 10.3 Å apart. There, at one mean-value k-point, away from Γ, VASP relaxed nine defect structures with PBEsol, and then, with r²SCAN, the best at each charge that the defect held. A relaxation stops, often at its first step in the second functional, once it is predicted to gain under 4 meV more in the first or 8 meV in the second, and that gain is counted. One that runs out of steps may have up to 50 meV left. The size correction (after Kumagai and Oba) uses a static permittivity of 12 to 22 by axis.", "Aligned by the mean electrostatic potential, HSE06's valence-band top lies 0.68 eV below r²SCAN's, and its conduction-band bottom 0.12 eV below r²SCAN's, whose gap is 0.66 eV with the supercell's settings. Unless it is said below, a deep level stays put while those edges move, so its depth changes by that edge's shift.", "Each charge's spin was chosen at a k-point that splits degenerate levels, and in PBEsol unless another came close there, so a higher one may be the true one. Only its likeliest places were calculated, so a lower one may have been missed. Only the nearest neighbours are listed, so longer bonds may be left out.", "The remaining notes are on the crystal's structure and ground state.", "A measured crystal that otherwise matches it is reported with a distortion to a lower symmetry, which the calculated one lacks.", "r²SCAN puts Cu's and Ag's filled d levels too high, so such a compound's gap is typically 0.6 to 1.1 eV too narrow, and can close."], "caution": "Some of these results are doubtful; see the notes after them.", "values": {"host_band_gap_eV": 1.22, "stable_charges": null, "transition_levels": [{"charges": "0/-1", "above_valence_band_eV": null, "below_conduction_band_eV": null}, {"charges": "-1/-2", "above_valence_band_eV": null, "below_conduction_band_eV": null}], "formation_energy_with_fermi_level_at_valence_band_top_eV": {"0": 1.39, "-1": null, "-2": 3.67}, "formation_energy_with_fermi_level_in_mid_gap_eV": null, "growth_for_these_energies": {"favours_the_defect": "most", "chemical_potentials_from_elements_at_0_K_eV": {"S": -0.38}, "in_equilibrium_with": ["the phases into which the crystal would decompose, in its place", "elemental Ag", "solid Ag₂S from the Materials Project"]}, "opposite_growth": {"chemical_potentials_from_elements_at_0_K_eV": {"S": -0.42}, "in_equilibrium_with": ["the phases into which the crystal would decompose, in its place", "solid Cu₃S₂ (structure by analogy)", "solid CuS from our own calculations"], "adds_to_formation_energy_eV": 0.05}, "unpaired_electrons": {"0": 0, "-1": 1, "-2": 0}}, "structure": {"cell": {"a": 8.156, "b": 3.98, "c": 6.577}, "sites": [["Ag", "4c", 0.0127, 0.25, 0.1787], ["Cu", "4c", 0.24, 0.25, 0.8015], ["S", "4c", 0.2268, 0.25, 0.4519]], "relaxed_in": "r²SCAN", "starting_structure": "a measured one from the Crystallography Open Database"}, "ground_state": {"method": "r²SCAN", "program": "our DFT code", "energy_above_hull_meV_per_atom": 17, "magnetic_order": "none"}, "notes_on_the_results": {"notes": ["At a charge of −2, it has 2 Cu at 2.24 to 2.36 Å and 3 Ag at 2.53 to 2.61 Å, and one S atom has moved 0.7 Å away from it. At a charge of 0, it has 1 S at 2.14 Å, 1 Cu at 2.26 Å and 1 Ag at 2.50 Å, and one Ag atom has moved 1.6 Å away from it.", "These energies put the crystal 17 meV per atom above its competing phases of other formulas, which is within the functional's error, so it is taken as level with them, which narrows the chemical potentials' range or fixes them. From its element at 0 K, whatever else that would form, it costs 0.37 eV less.", "The following capture's numbers are only for information, and aren't settled, since the energy of one of its two charges isn't. At a charge of −2 the defect can capture a hole from the valence-band top, which frees 0.95 eV. Its luminescence isn't settled, since with the atoms held the charge of −1 came out below its relaxed state, so these numbers are only for information. The relaxation is −0.07 eV within the cell, and −0.02 eV with the correction for its size, which would put the emission's peak at 0.97 eV. This capture is at the level (−1/−2), 0.95 eV above the valence-band top and 0.27 eV below the conduction-band bottom. That isn't among the levels above, since the state at a charge of −1 misses being stable by 0.19 eV where it comes nearest. In that state, with one unpaired electron and 51% of the atoms' spin on two Cu, three S and three Ag, it has 1 S at 2.12 Å, 1 Cu at 2.27 Å and 1 Ag at 2.44 Å, and one Ag atom has moved 1.4 Å away from it.", "No run was made at a positive charge, since the search stops where PBEsol shows no level of the defect's own for more holes, so such a state isn't ruled out.", "At a charge of −1 the search missed a lower structure, that of the next charge, so its energy and levels aren't settled. That charge may be the lowest in mid-gap, so the energy there isn't settled.", "These numbers aren't settled, and are only for information. The charges that came out stable are 0 and −2. With the Fermi level at the valence-band top, the formation energy came out at 2.72 eV at a charge of −1. Counted from the valence-band top, the runs put the level (0/−2) at 1.14 eV. In mid-gap the formation energy came out at 1.39 eV.", "The remaining notes are on the crystal's structure and ground state.", "The crystal's relaxation began in space group Pmc2_1 with 12 atoms in the primitive cell, and ended within 0.03 Å of the higher symmetry of space group Pnma."], "on_the_method": {"known_error": "This sort of defect wasn't checked systematically, but donors' levels deeper than 0.1 eV were 0.4 eV from measured ones on average, and anion vacancies' 0.6 eV; formation energies were 0.5 eV off for Schottky and Frenkel pairs, nearly all in halides, and a like calculation of neutral oxygen vacancies was 0.8 eV off."}}, "run_times": {"this_property": ["Our DFT code, r²SCAN single point, 2 runs (12 atoms): 11 s (54 k-points) and 27 s (200 k-points) on 4 vCPUs (AMD EPYC).", "Our DFT code, HSE06 single point with band energies (12 atoms, 72 k-points, bands at 2 k-points): 1.9 min on 16 vCPUs (AMD EPYC).", "Our DFT code, r²SCAN single point with band energies (12 atoms, 108 k-points, bands at 4 k-points): 17 s on 4 vCPUs (AMD EPYC).", "Our DFT code, r²SCAN DFPT Γ-point phonons, permittivity and Born charges with their ground state (12 atoms, 200 k-points, further k-points of its own for the field's response): 2.9 min on 16 vCPUs (AMD EPYC).", "pydefect, finite-size charge corrections, 8 runs: 2 to 3 s each on 4 vCPUs, summing to 19 s.", "Its runs, timed or not, include those on the perfect crystal, and any on an element, but not those behind its hull of competing phases."]}}